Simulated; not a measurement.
{"formula": "Ac2ZnMnO6", "space_group": "C2/m", "property": "electric field gradients and quadrupole couplings", "method": {"name": "r²SCAN+U (U = 1.7 eV on Mn)", "program": "dft", "known_error": "In our tests on 74 crystals, none a known magnet or with a U, 83 quadrupole couplings lay typically 10% from the measured ones, but small ones can be far off, and in four salts with nearly degenerate d orbitals Fe's Mössbauer splittings were mostly 1.6 to 3 times too large."}, "notes": ["The gradients are for atoms at rest. Vzz is the tensor's principal value of largest size. A coupling is the size of eQVzz/h, for the isotope's tabulated quadrupole moment Q (Stone, IAEA, INDC(NDS)-0833, 2021). A site's number counts its element's sites in the structure's order.", "We haven't compared a gradient at Ac with measurement, so the known error doesn't cover it.", "The gradients are those of the magnetic state, whose order, uneven filling of the orbitals or slight distortion can give a site a gradient or an asymmetry that the structure's symmetry forbids. Where it makes a site's atoms differ, the largest is given. An NQR line leaves out the hyperfine field of that order, which would split it.", "The values leave out spin–orbit coupling.", "The remaining notes are on the crystal's structure and ground state.", "In our tests on oxides, the gap in r²SCAN with a U missed measured ones by 0.5 eV on average, and was about as often too wide as too narrow.", "r²SCAN+U can choose the wrong magnetic order, or give one to a crystal that really has none."], "caution": "Some of these results are doubtful; see the notes after them.", "values": {"sites": {"Zn": {"Vzz_1e21_V_per_m2": 0.36, "asymmetry": 0.6, "isotope": "67Zn", "quadrupole_coupling_size_MHz": 1.07, "highest_NQR_line_MHz": 0.301}, "Mn": {"Vzz_1e21_V_per_m2": -0.119, "asymmetry": 0.48, "Vzz_axis": "at 44° to its shortest bond (to O)", "isotope": "55Mn", "quadrupole_coupling_size_MHz": 0.951, "highest_NQR_line_MHz": 0.274}, "Ac": {"Vzz_1e21_V_per_m2": -6.59, "asymmetry": 0.95}, "O1": {"Vzz_1e21_V_per_m2": 7.29, "asymmetry": 0.08, "isotope": "17O", "quadrupole_coupling_size_MHz": 4.51, "highest_NQR_line_MHz": 1.35}, "O2": {"Vzz_1e21_V_per_m2": 7.27, "asymmetry": 0.0, "isotope": "17O", "quadrupole_coupling_size_MHz": 4.5, "highest_NQR_line_MHz": 1.35}}}, "structure": {"cell": {"a": 9.667, "b": 5.575, "c": 5.617, "beta": 125.43}, "sites": [["Zn", "2a", 0, 0, 0], ["Mn", "2d", 0, 0.5, 0.5], ["Ac", "4i", 0.2499, 0, 0.7489], ["O", "4i", 0.2597, 0, 0.2183], ["O", "8j", 0.0215, 0.2592, 0.2821]], "relaxed_in": "r²SCAN+U (U = 1.7 eV on Mn)", "starting_structure": "a calculated one from the Alexandria database"}, "ground_state": {"method": "r²SCAN+U", "program": "dft", "energy_above_hull_meV_per_atom": 0, "magnetic_order": "antiferromagnetic"}, "notes_on_the_results": {"notes": ["By Löwdin's projections, Mn's d orbitals hold 4.99 electrons, and dxy + dx²−y² − (dxz + dyz)/2 − dz² is 0.00, with z along the axis of Vzz. These counts move charge from anions to cations, so they compare only between sites with like neighbours, and to about 0.03 electron. A positive imbalance makes Vzz more positive, but uneven p orbitals, which aren't counted, often outweigh it.", "Where the asymmetry is near 1, Vzz's sign and axis say little."]}, "run_times": {"this_property": ["r²SCAN+U single point with electric field gradients (20 atoms, 192 k-points, spin-polarised): 47 s on 16 vCPUs (AMD EPYC).", "r²SCAN+U single point (20 atoms, 192 k-points, spin-polarised): 72 s on 16 vCPUs (Intel Xeon).", "Together these used 32 vCPU-minutes."]}}